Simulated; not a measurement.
{"formula": "MgNpBr6", "space_group": "C2/m", "property": "band gap", "method": {"name": "HSE06, without phonons or spin–orbit coupling", "program": "dft", "known_error": "We have no test on such magnets, and in our tests on four magnetic dioxides of actinides HSE06 missed the measured gap by 0.3 eV on average."}, "notes": ["Whether the gap is direct is judged in the zone of the magnetic cell, which is twice as large as the crystal's primitive cell and folds its bands.", "Spin–orbit coupling, which is left out, splits a partly filled f shell, and may change this gap markedly.", "The remaining notes are on the crystal's structure and ground state.", "A partly filled 5f shell has several states in r²SCAN, and a calculation can end in one that is up to 0.1 eV per atom above the lowest, with another gap and another ranking of the magnetic orders.", "The ground state's moments on neptunium are the spins alone, without the orbital moments that spin–orbit coupling brings. The real moments on neptunium, and their order, may be quite different, or they may vanish.", "r²SCAN puts the filled 5f levels of neptunium too high and the empty ones too low, so the real gap may be much wider than r²SCAN's, as it was by 1.5 to 2 eV in our tests of three dioxides.", "r²SCAN+rVV10 can choose the wrong magnetic order, or give one to a crystal that really has none."], "structure": {"cell": {"a": 6.722, "b": 11.662, "c": 6.722, "beta": 108.54}, "sites": [["Mg", "2a", 0, 0, 0], ["Np", "2d", 0, 0.5, 0.5], ["Br", "4i", 0.2507, 0, 0.7518], ["Br", "8j", 0.2381, 0.161, 0.2403]], "relaxed_in": "r²SCAN+rVV10", "starting_structure": "a calculated one from the Alexandria database"}, "values": {"band_gap_eV": 2.76, "gap_type": "indirect", "least_direct_gap_eV": 2.83, "band_gap_with_spin_orbit_eV": null}, "ground_state": {"method": "r²SCAN+rVV10", "program": "dft", "energy_above_hull_meV_per_atom": 20, "band_gap_eV": 1.52, "band_gap_with_spin_orbit_eV": 1.48, "magnetic_order": "antiferromagnetic"}, "notes_on_the_results": {"notes": ["HSE06 with spin–orbit coupling isn't set up here for magnets. The change that the coupling makes in r²SCAN+rVV10 would leave a gap of 2.72 eV, but what it does to this partly filled shell there needn't hold in HSE06."]}, "run_times": {"this_property": ["HSE06 single point with band energies, 2 runs (16 atoms, 18 k-points, bands at 6 k-points, spin-polarised): 7.8 to 9.8 min each on 16 vCPUs (Intel Xeon).", "PBEsol+U single point, 2 runs (16 atoms, 8 k-points, spin-polarised): 37 s to 4.4 min each on 4 vCPUs (Intel Xeon).", "PBEsol+U search for the lowest filling of the orbitals (16 atoms, 8 k-points, spin-polarised, light settings): 7.4 min on 4 vCPUs (Intel Xeon).", "Together these used 5.5 vCPU-hours."]}}